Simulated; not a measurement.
{"film": "amorphous In–Ga–Zn oxide (In:Ga:Zn = 1:1:4)", "defect": "two H in an oxygen vacancy", "method": "Plane-wave PAW DFT in VASP 6.6.1, with the potentials In_d, Ga_d_GW, Zn, O and H, at 450 eV, in a periodic amorphous cell of about 72 metal atoms, made self-consistent at the one k-point (¼, ¼, ¼). Each run begins with a rough one in PBEsol, which in a charged cell gives a BRMIX warning, as it starts from neutral atoms. Every run is a single point at a structure that r²SCAN relaxed in our DFT code, in a cell that a learned potential had quenched. A defect's structure is a minimum from a search about one site. It needn't be the lowest there, nor its charge the stable one. The cell has one defect for about 100 O, and a uniform background cancels any charge. Its O are matched to the perfect film's by the least movement, which also names any vacant site, and a distance from the defect is from the nearest of that site and its H. r²SCAN and LAK are meta-GGAs, and HSE06 is a screened hybrid. A shift is a core electron's binding energy, as XPS sees it, less its element's mean in the perfect cell. An initial-state shift has no hole, and is that of the depth of r²SCAN's 1s level, for the metals too. A shift with the hole comes from the cost in total energy of taking an electron from one atom's O 1s, In 3d, Ga 2p or Zn 2p shell and out of the cell, while the valence electrons relax, without spin, and the atoms and the other core electrons are held. That cost less the 1s level's depth is set against its mean over eight O, or two atoms of that metal, drawn at random from the perfect cell, and the difference is added to the initial-state shift. A defect's cell is aligned with the perfect one on the levels of the half of the atoms that lie furthest from the defect. The atoms described are any hydroxyl's O, the nearest metal to any H on metal and, where electrons are trapped, the nearby metal or pair of metals whose spheres gain most s electrons in r²SCAN. Beside an H, those must also match the metals that hold the electrons in our DFT code. If that leaves no O or no metal, the most changed one is added, which is that within 4 Å whose 1s level the defect moves most, up or down. In, Ga and Zn count as bonded to O within 2.65, 2.35 and 2.5 Å, and to H within 2.45, 2.2 and 2.25, and H to O within 1.3.", "film's_making": "The film is modelled by 6 cubic, periodic and stoichiometric cells of 156 atoms, with no surface and no hydrogen of their own. A learned potential cooled each from a melt, at 10 K/ps from 1,900 to 700 K, at no pressure. 2 more of this film's cells were dropped for beginning to crystallise. r²SCAN relaxed the cells to zero pressure, though a cube keeps a shear stress of about 1 GPa, and aged them: it put a vacancy (neutral, and +2) or a proton at each O, or a hydride beside each metal atom, relaxed, undid that and relaxed again, and kept any form that was over 0.04 eV lower with no O–O or metal–metal bond. A wider search can still find lower ones. A sputtered or ALD film isn't made so, and its structure may differ.", "known_errors": "An initial-state shift can have the wrong sign beside a defect: in our first 450 or so defects, r²SCAN's hole added 0.4 to 1.0 eV at a hydroxyl, and took 0.3 to 1.0 eV from a metal with trapped electrons, 0.2 ± 0.1 from a hydride's metal and 0.1 ± 0.2 from an O beside a vacancy. Beside a charged defect that was alone, with no free carriers, the shifts would be roughly 0.2 eV higher for each positive charge and lower for each negative one, which can be 100% of them, and that isn't added. The few drawn atoms leave the zero of the shifts with a hole unsure by about 0.04 eV, or 8% of a shift of 0.5 eV. In five defects' cells, a cutoff of 600 eV or four k-points moved r²SCAN's shifts by at most 0.01 eV, or 2% of their mean size. Between gases, such shifts were within about 5% of those of PySCF with all electrons, though each metal had only two or three gases. No larger cell was tried, and no second code has repeated a film.", "lab_check": "Against hydroxyls' measured O 1s shifts in eight crystalline hydroxides and oxyhydroxides, r²SCAN's were 14% (0.16 eV) off on average, mostly too small, which passes our bar of 25%. LAK's and HSE06's were 12% off. In amorphous InGaZnO₄, ZnGa₂O₄ and ZnAl₂O₄, seven separations of O 1s from a metal's line, less the same in that metal's own oxide, were 92% (0.23 eV) off in r²SCAN, which misses that bar, though the sources themselves scatter by 0.1 to 0.3 eV. The shifts of metal–metal bonds in GaSe and InSe had the right sign and were 33% too small, but are too few for a test. No shift at a vacancy or a hydride was checked.", "series": "XPS shifts: pairs of H in oxygen vacancies in amorphous In–Ga–Zn oxide (In:Ga:Zn = 1:1:4)", "cell": {"name": "cell 2, site 110", "atoms_with_no_defect": "In12 Ga12 Zn48 O84", "side_Å": 12.43, "film's_density_g/cm³": 5.7}, "charge": "+2", "hydrogen_is": "one H on metal and a hydroxyl", "metals_about_the_vacant_site_in_the_perfect_film": "Zn4", "atoms_within_4_Å_of_the_defect_or_described_below,_by_their_numbers_in_this_cell,_xyz_in_Å": "the vacant site: 0.45 0.07 0.52; H 155: 0.00 0.00 0.00; H 156: 1.35 -2.55 1.18; O 115: 1.05 -2.41 2.10; Zn 27: 0.23 -1.46 -0.79; Zn 68: -1.49 0.89 -0.43; O 148: 1.68 -2.73 -0.99; Zn 66: 0.70 -0.48 2.72; Zn 34: 2.70 0.65 0.54; Zn 58: 2.59 -3.14 3.15; O 147: 3.76 -3.19 1.26; Zn 60: -1.03 -2.82 1.90; Zn 35: 3.42 -2.32 -0.44; O 101: -1.07 -2.76 -0.06; O 76: 2.44 0.54 2.38; O 117: -1.25 -0.95 2.73; O 87: -0.65 2.36 -1.70; O 83: -2.29 -0.20 -2.11; O 75: 0.10 -1.46 -2.81; O 72: 2.66 2.26 -0.43; O 102: -3.24 0.15 0.48; Zn 25: 3.35 -5.19 1.44; O 103: -2.12 2.54 0.64; O 90: 3.78 -0.42 -0.62; O 85: 2.97 -1.62 4.25; O 95: -1.25 -4.46 2.91; Ga 14: -3.01 -0.72 2.09; Zn 36: -1.58 1.30 -3.16; O 119: 1.13 3.29 2.44; In 9: 1.38 2.83 -2.19; O 107: 3.69 -4.77 3.29; Ga 21: -1.40 -4.33 -0.89; Zn 63: -1.80 -1.99 -2.86; O 142: 0.69 0.47 4.41; Zn 26: 1.04 -0.14 -3.83", "atoms": [{"line": "O 1s of atom 115", "is": "a hydroxyl's O", "neighbours_(and_how_many_O_each_metal_has)": "Zn at 2.01 Å (5 O), Zn at 2.05 Å (4 O), Zn at 2.12 Å (5 O); H at 0.976 Å", "from_the_defect_Å": 0.98, "in_the_perfect_film": "Zn at 1.90 Å (4 O), Zn at 1.95 Å (4 O), Zn at 2.03 Å (4 O), Zn at 2.07 Å (4 O)", "moved_from_there_Å": 0.28, "initial-state_shift_in_r²SCAN_eV": 0.97, "of_which_the_change_from_the_perfect_film_eV": 1.31, "shift_with_the_hole_eV": {"r²SCAN": 1.67, "LAK": 1.82, "HSE06": 1.7}}, {"line": "Zn 2p of atom 27", "is": "the nearest metal to an H on metal", "neighbours": "O at 1.94, 1.97 and 2.03 Å; H at 1.67 Å; nearest metal Zn at 2.78 Å", "from_the_defect_Å": 1.67, "in_the_perfect_film": "O at 1.88, 1.97, 2.01 and 2.07 Å; nearest metal Zn at 2.70 Å", "moved_from_there_Å": 0.97, "initial-state_shift_in_r²SCAN_eV": 0.65, "of_which_the_change_from_the_perfect_film_eV": 0.82, "shift_with_the_hole_eV": {"r²SCAN": 0.28, "LAK": 0.27, "HSE06": 0.27}}], "other_atoms_within_4_Å": {"columns": "the atom (and its neighbours), its distance from the defect in Å, its initial-state shift in r²SCAN, and the change in that from the perfect film, in eV", "rows": ["Zn 68 (4 O and 1 H, was 4 O) 1.79 0.76 0.49", "O 148 (Zn3) 2.20 -0.65 -0.18", "Zn 66 (4 O) 2.28 0.60 0.61", "Zn 34 (3 O, was 4 O) 2.32 0.67 0.95", "Zn 58 (5 O, was 4 O) 2.40 0.06 0.12", "O 147 (GaZn3) 2.49 -0.15 -0.22", "Zn 60 (5 O, was 4 O) 2.50 -0.33 -0.12", "Zn 35 (4 O) 2.64 -0.27 -0.03", "O 101 (GaZn2) 2.73 -0.16 -0.01", "O 76 (Zn4, was Zn3) 2.76 0.50 1.02", "O 117 (GaZn3) 2.97 0.26 0.27", "O 87 (InZn3) 2.98 0.28 -0.18", "O 83 (Zn4, was Zn3) 3.12 0.04 0.33", "O 75 (Zn4) 3.17 -0.02 0.06", "O 72 (InZn3) 3.25 -0.07 0.08", "O 102 (InGaZn2) 3.28 0.34 -0.04", "Zn 25 (4 O) 3.32 -0.19 -0.07", "O 103 (In2Zn2) 3.37 0.18 0.04", "O 90 (Zn4) 3.55 0.20 0.16", "O 85 (Zn4) 3.60 -0.11 0.10", "O 95 (Zn4) 3.66 0.01 -0.27", "Ga 14 (4 O) 3.73 -0.29 0.03", "Zn 36 (4 O) 3.76 0.15 -0.02", "O 119 (InZn3) 3.80 0.39 -0.04", "In 9 (5 O) 3.83 0.00 -0.08", "O 107 (GaZn2, was InGaZn2) 3.85 -0.42 -0.17", "Ga 21 (4 O) 3.88 0.10 -0.05", "Zn 63 (4 O) 3.92 0.36 0.01", "O 142 (InZn3) 3.92 -0.21 -0.07", "Zn 26 (4 O) 3.97 -0.07 -0.19"]}, "initial-state_shifts_in_r²SCAN_of_the_cell's_82_O_other_than_a_hydroxyl's": {"mean_change_from_the_perfect_film_of_the_17_within_4_Å_eV": 0.05, "greatest_eV": {"here": 1.24, "at_the_same_sites_in_the_perfect_film": 1.3}, "number_over_+0.8_eV": {"here": 3, "at_the_same_sites_in_the_perfect_film": 3}}, "rough_addition_to_the_shifts_beside_the_defect_if_it_were_alone,_with_no_background_or_free_carriers,_as_a_point_charge_in_the_film's_calculated_static_permittivity_eV": 0.45, "mean_seconds_for_one_hole_on_16_vCPUs,_with_the_last_two_starting_from_r²SCAN's_orbitals": {"the start in PBEsol": 175, "r²SCAN": 264, "LAK": 321, "HSE06": 2158}, "run_times": ["r²SCAN ground state, with core levels and field gradients, in VASP, 2 runs (156 to 157 atoms): 485 to 633 s each on 16 vCPUs (AMD EPYC).", "single points with a core hole in r²SCAN, then LAK, then HSE06, in VASP, 2 runs (157 atoms): 2,837 to 3,003 s each on 16 vCPUs (AMD EPYC).", "LAK ground state, with core levels and field gradients, in VASP (157 atoms): 424 s on 16 vCPUs (Intel Xeon).", "HSE06 ground state, with core levels and field gradients, in VASP (157 atoms): 2,627 s on 16 vCPUs (Intel Xeon)."]}